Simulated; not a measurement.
{"formula": "V5Zn", "space_group": "Cmmm", "property": "relaxed structure and formation energy", "method": {"name": "r²SCAN", "program": "dft", "known_error": "On alloys and other crystals with few anions or none in our tests, it missed measured formation enthalpies by 0.05 eV per atom and volumes by 1.5% on average. Its competing phases and elements may have used any of our builds. Put on one zero, their energies agreed within 0.13 meV per atom in nine of ten, but about one magnetic run in fifty ended in another state."}, "notes": ["A learned potential took the relaxation's first steps, and DFT finished it. No distortion of lower symmetry was looked for, except any that an order of spins or orbitals brings, so the crystal may be unstable against one.", "The hull is built from a list of measured and predicted phases of these elements, in the same method. Most of those were relaxed by a learned potential and then loosely by DFT, which in a few left the potential's cell as it was.", "In our tests the cohesive energies of 22 transition metals missed by 0.4 eV per atom on average, and a compound carries its elements' errors in proportion.", "The states at the Fermi level are averaged over about 0.1 eV.", "A label such as V1 counts that element's sites, in the structure's order.", "The formation energy is relative to bcc V and hcp Zn."], "values": {"formation_energy_eV_per_atom": -0.022, "energy_above_hull_meV_per_atom": 10, "cohesive_energy_eV_per_atom": 4.16, "band_gap_eV": 0.0, "states_at_fermi_level_per_eV_per_atom": 1.21, "unenhanced_sommerfeld_coefficient_mJ_per_K2_per_mol_of_atoms": 2.85, "density_g_per_cm3": 6.66, "volume_Å3_per_atom": 13.31, "magnetic_order": "none", "dimensions_of_bonding": 3, "is_polar": false, "nearest_neighbours_Å": {"V–V": 2.52, "Zn–Zn": 2.52}, "neighbours": {"V1": "14 V at 2.52 to 3.07 Å", "V2": "10 V at 2.52 to 3.07 Å and 4 Zn (2 at 2.68 and 2 at 2.97 Å)", "V3": "14 V at 2.52 to 3.07 Å", "Zn": "4 Zn at 2.52 Å and 8 V (4 at 2.68 and 4 at 2.97 Å)"}, "energy_above_that_mixture_meV_per_atom": 10}, "structure": {"cell": {"a": 3.071, "b": 4.003, "c": 12.988}, "sites": [["V", "2a", 0, 0, 0], ["V", "4k", 0, 0, 0.331], ["V", "4l", 0, 0.5, 0.1684], ["Zn", "2c", 0.5, 0, 0.5]], "relaxed_in": "r²SCAN", "before_relaxation": {"source": "a guess, made by putting other elements into another crystal's structure, and relaxing or resizing it with learned potentials", "space_group": "Cmmm", "cell": {"a": 3.053, "b": 4.051, "c": 12.93}, "sites": [["V", "2a", 0, 0, 0], ["V", "4k", 0, 0, 0.3297], ["V", "4l", 0, 0.5, 0.1674], ["Zn", "2c", 0.5, 0, 0.5]]}}, "notes_on_the_results": {"notes": ["Another structure of this formula, one from Alexandria in space group Cmmm too, is level with the crystal, and its volume is about 3% larger.", "The relaxed crystal is itself among the listed phases, one built by analogy with a form of Ba₅Zn.", "No lower state came from starting with parallel or opposed spins. The first, coarse run had moments, which died in the relaxation."]}, "run_times": {"relaxation_and_ground_state": ["The learned potential PET-OMat, first guess at the structure, which DFT may not use (6 atoms): 7 s on 4 vCPUs (AMD EPYC).", "r²SCAN single point, 15 runs (6 atoms): from 9 s (676 k-points, light settings) to 44 s (768 k-points, spin-polarised, light settings) on 4 vCPUs (AMD EPYC), summing to 5.6 min.", "r²SCAN single point, 6 runs (12 atoms, spin-polarised, light settings): from 12 s (360 k-points) to 40 s (400 k-points) on 16 vCPUs, summing to 2.0 min.", "r²SCAN relaxation, 2 runs (6 atoms, 567 k-points, spin-polarised, 8 steps): 18 to 22 s each on 16 vCPUs (AMD EPYC).", "r²SCAN single point with band energies (6 atoms, 768 k-points, bands at 475 k-points): 8 s on 16 vCPUs (AMD EPYC).", "Together these used 67 vCPU-minutes."]}}